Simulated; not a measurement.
{"material": "amorphous Si₇₂Ca₁₇Mg₁₁ oxynitride with 59% N", "nominal_atomic_percent": {"Ca": 7.3, "Mg": 4.72, "N": 33.66, "O": 23.39, "Si": 30.93}, "how_its_cells_were_made": "The learned potential PET-MAD-S 1.6 cooled 6 melts of about 101 atoms (starting temperature 3800 to 4200 K) at 83 to 91 K/ps, with its pressure corrected to DFT's, to 45% of their starting temperature, and then to 300 K in a few ps. VASP, in r²SCAN+rVV10 without spin, then relaxed each glass's atoms and volume at 0 K. Springs kept the hot anions from pairing. So fast a quench leaves more disorder than a real glass has, and the composition may really crystallise or unmix.", "cell": "Number 5 of 6. One cell's values scatter about the glass's.", "atoms_in_the_cell": {"Ca": 8, "Mg": 5, "N": 34, "O": 24, "Si": 31}, "structure": {"method": "A learned potential's quench, last relaxed in r²SCAN+rVV10 by our DFT code.", "cubic_cell_side_angstrom": 10.729, "positions_angstrom": {"Ca": [[3.6, 2.76, 5.91], [5.44, 5.34, 6.12], [4.03, 2.84, 0.96], [1.42, 6.87, 9.27], [10.3, 1.88, 5.65], [9.39, 1.27, 9.15], [0.89, 8.46, 3.45], [5.82, 0.66, 3.76]], "Mg": [[3.73, 8.3, 4.75], [1.55, 9.77, 0.04], [2.33, 5.74, 1.36], [7.23, 3.94, 10.4], [1.35, 5.63, 6.0]], "N": [[0.53, 2.93, 1.9], [8.09, 6.28, 7.59], [2.63, 2.92, 9.81], [8.11, 10.03, 10.63], [7.14, 3.7, 8.19], [0.72, 10.36, 5.4], [0.04, 8.46, 0.06], [7.0, 6.89, 2.25], [7.94, 7.33, 4.78], [5.66, 9.12, 0.82], [1.53, 4.79, 8.03], [1.87, 2.06, 4.47], [8.26, 2.21, 3.92], [4.41, 9.68, 7.61], [2.93, 0.32, 9.01], [8.12, 4.37, 5.54], [6.52, 8.35, 8.91], [0.21, 5.66, 0.84], [8.67, 7.24, 10.27], [7.13, 9.38, 6.43], [5.65, 8.85, 3.78], [9.51, 0.91, 1.77], [2.74, 4.25, 2.78], [4.29, 6.92, 1.18], [3.36, 5.48, 10.05], [1.39, 0.23, 2.51], [5.33, 7.6, 6.16], [9.77, 8.6, 6.35], [1.48, 8.82, 7.92], [5.01, 1.77, 7.51], [0.4, 4.14, 4.6], [0.75, 0.86, 10.56], [10.12, 3.56, 9.91], [3.2, 10.18, 4.12]], "O": [[3.0, 9.32, 1.42], [9.6, 7.63, 2.3], [4.23, 0.92, 2.06], [4.91, 5.78, 3.72], [6.87, 4.33, 3.16], [0.75, 2.07, 8.13], [6.29, 5.87, 9.84], [1.56, 7.74, 5.53], [9.18, 5.44, 3.33], [3.24, 8.52, 9.86], [7.7, 9.57, 2.49], [5.75, 0.16, 9.55], [2.57, 6.87, 3.34], [7.14, 1.32, 1.65], [5.56, 2.97, 10.03], [4.34, 4.2, 7.9], [9.24, 9.54, 8.56], [10.07, 6.09, 5.79], [8.69, 3.56, 1.27], [3.18, 5.12, 5.4], [5.52, 4.74, 1.15], [5.72, 2.95, 4.99], [9.78, 3.84, 7.37], [8.96, 0.68, 6.95]], "Si": [[1.38, 3.35, 3.43], [8.91, 7.16, 6.23], [8.73, 9.84, 6.97], [5.58, 3.06, 8.41], [0.27, 3.7, 8.48], [1.76, 0.39, 4.35], [10.36, 4.0, 0.78], [7.19, 3.38, 4.47], [8.25, 4.48, 7.27], [4.59, 0.49, 8.42], [6.0, 5.53, 2.54], [5.79, 8.72, 7.36], [8.47, 2.22, 2.28], [4.1, 8.44, 0.59], [10.0, 7.06, 0.74], [7.42, 6.89, 9.13], [8.42, 6.85, 3.2], [9.28, 8.87, 10.02], [8.15, 10.72, 1.44], [0.43, 1.24, 1.47], [3.27, 5.47, 3.81], [9.65, 4.84, 4.75], [2.96, 4.29, 8.92], [4.84, 5.83, 0.02], [6.5, 9.6, 10.13], [6.54, 8.3, 5.12], [2.92, 9.43, 8.41], [3.11, 10.61, 2.49], [0.78, 8.95, 6.36], [6.39, 8.54, 2.3], [1.79, 1.56, 9.41]]}}, "density": {"method": "The volume that VASP's r²SCAN+rVV10 gave after the learned potential's quench.", "known_error": "It was 4% from the measured density (root mean square) in 45 oxide glasses and dense films.", "g_per_cm3": 2.92}, "thermal_conductivity": {"method": "Calculated by the harmonic theory of Allen and Feldman, in r²SCAN+rVV10 without spin, by our plane-wave PAW DFT code. That relaxed the cell's atoms again at its volume, to 0.003 eV/Å, and found its force constants by perturbation theory, at 500 eV and Γ. They were interpolated to 4×4×4 wavevectors, with the long-ranged forces of the Born charges. A mode's diffusivity sums its couplings to the others by the heat flux, and we gave that sum's delta function a Gaussian's standard deviation of 1.5 meV, which is four spacings of the lower half of the modes. The modes have Bose–Einstein statistics, and the structure is frozen at every temperature. Anharmonicity, the long free paths of sound waves, any electrons' heat and a film's interfaces are left out.", "known_error": "It usually reads low, and it failed its check on films. For about 55 bulk oxide glasses at room temperature, it gave a median 0.8 of the measured value, and 0.65 to 1.1 for eight in ten. About a quarter of those were measured as diffusivities, which we multiplied by our own heat capacities. For 19 oxide and nitride films the median was 0.8 too, but that range was 0.5 to 1.6, and it predicted the changes between one laboratory's films no better than assuming none. In–Zn and In–Ga–Zn oxides read 0.45 to 0.75, and no oxide of Hf or Zr could be checked. Other temperatures are nearly unchecked, and the cold values can be much lower still, as Si₃N₄'s was at 100 K.", "at_300_k_w_per_m_k": 1.09, "along_x_y_and_z_at_300_k_w_per_m_k": [1.11, 1.08, 1.09], "by_temperature_w_per_m_k": {"100 K": 0.468, "150 K": 0.705, "200 K": 0.876, "250 K": 1.0, "300 K": 1.09, "400 K": 1.22, "500 K": 1.29, "600 K": 1.34}}, "dielectric_response": {"method": "Perturbation theory in r²SCAN+rVV10 by our DFT code, on a shifted 2×2×2 mesh, with the ions' part from the harmonic modes at Γ. One soft mode can dominate that part in a cell.", "known_error": "These weren't themselves checked against measurements. In 356 oxide cells both constants were a median 2% above those of a method in VASP, whose static constant erred by about 25% against measured oxides. That one was 1.6 to 1.8 times too high for five of nine films with much La or Zr, and only 0.4 to 0.6 of the four highest measured constants, those of Nb₂O₅, SrTa₂O₆, LaLuO₃ and a bismuth borate.", "electronic_dielectric_constant": 3.48, "static_dielectric_constant": 10.4, "mean_born_charges_e": {"Ca": 2.44, "Mg": 2.12, "N": -2.32, "O": -1.99, "Si": 3.12}}, "run_times": ["r²SCAN+rVV10 relaxation, perturbation theory with a field and Allen–Feldman sums in our DFT code (102 atoms): 444 s on 16 vCPUs (AMD EPYC)."]}